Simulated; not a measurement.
{"pair": "Zr–Xe", "atomic_numbers": [40, 54], "series": ["Short-range repulsion between Zr and another atom", "Short-range repulsion between Xe and another atom"], "about": "The energy of two neutral atoms as they're pushed together, over that of the separate atoms in the same method. It sets how an ion scatters and slows in plasma etching, sputtering and implantation. Each value is that of the lowest electronic state found with the nuclei at rest. A real collision can be too fast to stay in that state, and can eject electrons, and in a solid the neighbours change the last few eV.", "method": "All-electron calculations in PySCF, spin-unrestricted, with scalar relativity (spin-free X2C), Gaussian nuclei, density fitting and no spin–orbit coupling. The basis is Dyall's uncontracted all-electron triple-zeta one, to which we added even-tempered diffuse functions, and d and f functions in its gaps. It has no counterpoise correction. Of the functionals, r²SCAN is the main one, and only ωB97M-V has a term for dispersion.", "search": "At each distance r²SCAN searched the spins and the numbers of filled σ, π, δ and φ orbitals, in the like double-zeta basis, with real orbitals and the symmetry C2v. It moved one electron at a time, tried the neighbouring distances' configurations and orbitals, and tried opposite spins on the two atoms. The other methods ranked up to twelve of its configurations within 2 eV of its lowest, in that basis. Its own lowest few and each of theirs were then run in the triple-zeta basis, where each method gives its lowest. They all start from r²SCAN's orbitals, so they can miss a state that it puts higher or lacks, as where Hartree–Fock would part the two spins further, or slide into another of the same symmetry. No solution's stability was tested, so one may be a saddle point, and too high. For each free atom, up to eight within 2 eV were run in every method. A d-block atom was also run from every high-spin filling of its s and d orbitals, and of their hybrids. Under about 100 eV, Hartree–Fock then made a like search of its own for the pair, and gives the lower of its two results. MP2 and CCSD(T) weren't run on that search's states.", "correlated_methods": "CCSD(T) is unrestricted MP2 in the triple-zeta basis, plus the difference between CCSD(T) and MP2 in the double-zeta one, without its highest empty orbitals. For the pair it's the lowest over the configurations that are lowest in r²SCAN, ωB97M-V or MP2. A run with an amplitude over 0.6 has broken down, and isn't counted, for the pair or for an atom. CCSD(T) also needs the same Hartree–Fock determinant in both bases. So under 100 eV it isn't given where a jump in the difference between their MP2 correlation energies suggests otherwise, as at about 0.2% of points. MP2 and CCSD(T) correlate the outer 30 of the 94 electrons, and are given only at distances where a gap still lies between those and the rest. In MP2 tests of four heavy pairs that freeze shallow shells, that raised the repulsion by up to 4% at 20 to 110 eV, and by up to 16% at a few eV.", "formulas": "ZBL, Kr–C and Molière aren't calculations of this pair. They're the general screened Coulomb formulas that simulators of sputtering and implantation use, with the last two on Firsov's screening length, as in SDTrimSP's manual (Mutzke et al., report IPP 2019-02).", "numerical_checks": "A sample of 89 pairs was searched again, about twice as widely. Atoms with open d shells are the hardest to search, and there is one such atom in 39 of those pairs, and two in 14. Of the sample's 1845 distances, the second search was over 0.05 eV lower at 5 (at worst by 0.08 eV, for Mg–La at 2.2 Å, or 4% of its energy of 2.11 eV), and the first at 4 (at worst by 0.12 eV, for Br–Zr at 2 Å, or 7.1% of its energy of -1.67 eV). At 24 test geometries of 12 pairs, a much finer grid, exact integrals on the same density, and dropping fewer nearly dependent functions each moved r²SCAN's repulsion by at most 0.004 eV, and at most 0.7%.", "lab_check": "This sort of pair hasn't been checked against measurements, which we have only for pairs of noble gases. Pairs of noble gases missed our check against 26 curves of 14 pairs, which were fitted to the scattering of fast beams between 1954 and 1974, and mostly come from one review (Leonas, Sov. Phys. Usp. 15, 266 (1973)). At the middles of those curves, from 0.4 to 78 eV, r²SCAN's closest approach is off by a mean 5.4% (the mark was 5%, the signed mean is +3.7% and the worst 13%), CCSD(T)'s by 5.4% and the ZBL formula's by 9.7%. In its changes between pairs, of a mean 0.61 Å, r²SCAN is off by 21% (the mark was a third), with the right sign in 219 of the 222 over 0.1 Å.", "doubts": ["CCSD(T) puts the free Zr atom's configuration that is lowest in r²SCAN 0.7 eV over another. So the two methods' curves end in unlike atoms, and r²SCAN's last few eV are less sure, as are the formulas' errors against them."], "free_atoms_in_r²SCAN": {"Zr": {"spin": 4, "highest_filled_level_eV": -3.19, "spin_in_other_methods": {"LDA": 2, "ωB97M-V": 2, "Hartree–Fock": 2, "MP2": 2, "CCSD(T)": 2}}, "Xe": {"spin": 0, "highest_filled_level_eV": -8.59}}, "energies_eV": [{"distance_Å": 0.35, "r²SCAN": 8383.2, "LDA": 8358.4, "PBE0": 8378.0, "ωB97M-V": 8383.7, "Hartree–Fock": 8402.0, "MP2": 8394.1, "CCSD(T)": 8396.1, "ZBL": 8514.0, "Kr–C": 7956.5, "Molière": 8925.2}, {"distance_Å": 0.4, "r²SCAN": 5752.9, "LDA": 5732.2, "PBE0": 5749.1, "ωB97M-V": 5753.6, "Hartree–Fock": 5770.0, "MP2": 5762.5, "CCSD(T)": 5764.2, "ZBL": 5884.7, "Kr–C": 5469.1, "Molière": 6413.7}, {"distance_Å": 0.45, "r²SCAN": 4129.8, "LDA": 4112.0, "PBE0": 4127.2, "ωB97M-V": 4131.0, "Hartree–Fock": 4147.5, "MP2": 4139.6, "CCSD(T)": 4141.0, "ZBL": 4181.7, "Kr–C": 3859.1, "Molière": 4709.1}, {"distance_Å": 0.5, "r²SCAN": 3075.1, "LDA": 3060.9, "PBE0": 3073.3, "ωB97M-V": 3076.9, "Hartree–Fock": 3090.1, "MP2": 3083.9, "CCSD(T)": 3085.4, "ZBL": 3039.1, "Kr–C": 2782.9, "Molière": 3512.6}, {"distance_Å": 0.6, "r²SCAN": 1780.5, "LDA": 1768.4, "PBE0": 1779.0, "ωB97M-V": 1781.8, "Hartree–Fock": 1796.1, "MP2": 1786.5, "CCSD(T)": 1788.6, "ZBL": 1691.7, "Kr–C": 1524.4, "Molière": 2021.0}, {"distance_Å": 0.7, "r²SCAN": 1044.4, "LDA": 1034.2, "PBE0": 1042.9, "ωB97M-V": 1045.2, "Hartree–Fock": 1057.0, "MP2": 1047.4, "CCSD(T)": 1049.5, "ZBL": 992.5, "Kr–C": 880.5, "Molière": 1199.5}, {"distance_Å": 0.8, "r²SCAN": 634.2, "LDA": 626.4, "PBE0": 633.2, "ωB97M-V": 635.0, "Hartree–Fock": 644.3, "MP2": 636.0, "CCSD(T)": 637.9, "ZBL": 605.6, "Kr–C": 528.6, "Molière": 727.4}, {"distance_Å": 0.9, "r²SCAN": 408.9, "LDA": 402.6, "PBE0": 408.1, "ωB97M-V": 409.6, "Hartree–Fock": 417.4, "MP2": 409.9, "CCSD(T)": 411.7, "ZBL": 381.0, "Kr–C": 326.5, "Molière": 448.3}, {"distance_Å": 1.0, "r²SCAN": 275.0, "LDA": 269.8, "PBE0": 274.5, "ωB97M-V": 275.9, "Hartree–Fock": 282.8, "MP2": 276.1, "CCSD(T)": 277.7, "ZBL": 246.0, "Kr–C": 205.9, "Molière": 279.7}, {"distance_Å": 1.1, "r²SCAN": 189.2, "LDA": 184.4, "PBE0": 188.7, "ωB97M-V": 189.9, "Hartree–Fock": 196.3, "MP2": 189.6, "CCSD(T)": 191.2, "ZBL": 162.4, "Kr–C": 131.9, "Molière": 176.3}, {"distance_Å": 1.2, "r²SCAN": 131.6, "LDA": 127.0, "PBE0": 131.0, "ωB97M-V": 132.1, "Hartree–Fock": 137.9, "MP2": 131.1, "CCSD(T)": 132.9, "ZBL": 109.4, "Kr–C": 85.51, "Molière": 112.1}, {"distance_Å": 1.3, "r²SCAN": 92.75, "LDA": 88.95, "PBE0": 92.39, "ωB97M-V": 93.43, "Hartree–Fock": 97.74, "MP2": 92.29, "CCSD(T)": 93.96, "ZBL": 75.0, "Kr–C": 55.96, "Molière": 71.74}, {"distance_Å": 1.4, "r²SCAN": 65.3, "LDA": 62.14, "PBE0": 64.86, "ωB97M-V": 65.89, "Hartree–Fock": 69.64, "MP2": 65.18, "CCSD(T)": 66.42, "ZBL": 52.29, "Kr–C": 36.91, "Molière": 46.19}, {"distance_Å": 1.5, "r²SCAN": 45.65, "LDA": 42.78, "PBE0": 45.24, "ωB97M-V": 46.0, "Hartree–Fock": 49.91, "MP2": 45.32, "CCSD(T)": 46.42, "ZBL": 37.01, "Kr–C": 24.49, "Molière": 29.89}, {"distance_Å": 1.6, "r²SCAN": 32.05, "LDA": 29.51, "PBE0": 31.68, "ωB97M-V": 32.3, "Hartree–Fock": 35.88, "MP2": 31.68, "CCSD(T)": 32.65, "ZBL": 26.56, "Kr–C": 16.33, "Molière": 19.43}, {"distance_Å": 1.8, "r²SCAN": 15.95, "LDA": 14.0, "PBE0": 15.61, "ωB97M-V": 16.1, "Hartree–Fock": 18.79, "MP2": 15.66, "CCSD(T)": 16.36, "ZBL": 14.17, "Kr–C": 7.355, "Molière": 8.305}, {"distance_Å": 2.0, "r²SCAN": 7.805, "LDA": 6.263, "PBE0": 7.534, "ωB97M-V": 7.892, "Hartree–Fock": 9.894, "MP2": 7.535, "CCSD(T)": 8.055, "ZBL": 7.863, "Kr–C": 3.357, "Molière": 3.594}, {"distance_Å": 2.2, "r²SCAN": 3.675, "LDA": 2.568, "PBE0": 3.545, "ωB97M-V": 3.829, "Hartree–Fock": 5.138, "MP2": 3.71, "CCSD(T)": 3.966, "ZBL": 4.497, "Kr–C": 1.548, "Molière": 1.571}, {"distance_Å": 2.4, "r²SCAN": 1.598, "LDA": 0.828, "PBE0": 1.507, "ωB97M-V": 1.788, "Hartree–Fock": 2.652, "MP2": 1.759, "CCSD(T)": 1.89, "ZBL": 2.632, "Kr–C": 0.72, "Molière": 0.692}, {"distance_Å": 2.6, "r²SCAN": 0.616, "LDA": 0.082, "PBE0": 0.562, "ωB97M-V": 0.839, "Hartree–Fock": 1.38, "MP2": 0.858, "CCSD(T)": 0.921, "ZBL": 1.567, "Kr–C": 0.337, "Molière": 0.307}, {"distance_Å": 2.8, "r²SCAN": 0.178, "LDA": -0.208, "PBE0": 0.154, "ωB97M-V": 0.42, "Hartree–Fock": 0.744, "MP2": 0.456, "CCSD(T)": 0.488, "ZBL": 0.946, "Kr–C": 0.159, "Molière": 0.137}, {"distance_Å": 3.0, "r²SCAN": -0.002, "LDA": -0.273, "PBE0": -0.002, "ωB97M-V": 0.239, "Hartree–Fock": 0.43, "MP2": 0.274, "CCSD(T)": 0.298, "ZBL": 0.576, "Kr–C": 0.075, "Molière": 0.062}, {"distance_Å": 3.25, "r²SCAN": -0.072, "LDA": -0.238, "PBE0": -0.055, "ωB97M-V": 0.139, "Hartree–Fock": 0.247, "MP2": 0.167, "CCSD(T)": 0.191, "ZBL": 0.314, "Kr–C": 0.03, "Molière": 0.023}], "closest_approach": {"about": "The turning point of a head-on collision with that energy in the centre-of-mass frame, by interpolating each method's energies.", "values": [{"energy_eV": 1, "distance_Å": {"r²SCAN": 2.502, "LDA": 2.371, "PBE0": 2.487, "ωB97M-V": 2.552, "Hartree–Fock": 2.702, "MP2": 2.555, "CCSD(T)": 2.576, "ZBL": 2.778, "Kr–C": 2.314, "Molière": 2.31}, "formulas'_errors_in_%_of_r²SCAN's_distance": {"ZBL": 11.0, "Kr–C": -7.5, "Molière": -7.7}, "of_the_methods_but_Hartree–Fock": {"spread_in_%_of_r²SCAN's_distance": 8.2, "against_ZBL": "all stop the atoms closer together"}}, {"energy_eV": 3, "distance_Å": {"r²SCAN": 2.251, "LDA": 2.167, "PBE0": 2.241, "ωB97M-V": 2.265, "Hartree–Fock": 2.363, "MP2": 2.257, "CCSD(T)": 2.276, "ZBL": 2.35, "Kr–C": 2.029, "Molière": 2.043}, "formulas'_errors_in_%_of_r²SCAN's_distance": {"ZBL": 4.4, "Kr–C": -9.9, "Molière": -9.2}, "of_the_methods_but_Hartree–Fock": {"spread_in_%_of_r²SCAN's_distance": 4.8, "against_ZBL": "all stop the atoms closer together"}}, {"energy_eV": 10, "distance_Å": {"r²SCAN": 1.932, "LDA": 1.886, "PBE0": 1.923, "ωB97M-V": 1.934, "Hartree–Fock": 1.997, "MP2": 1.922, "CCSD(T)": 1.939, "ZBL": 1.917, "Kr–C": 1.723, "Molière": 1.756}, "formulas'_errors_in_%_of_r²SCAN's_distance": {"ZBL": -0.8, "Kr–C": -10.8, "Molière": -9.1}, "of_the_methods_but_Hartree–Fock": {"spread_in_%_of_r²SCAN's_distance": 2.8, "against_ZBL": "they disagree on the sign"}}, {"energy_eV": 30, "distance_Å": {"r²SCAN": 1.619, "LDA": 1.596, "PBE0": 1.615, "ωB97M-V": 1.621, "Hartree–Fock": 1.655, "MP2": 1.615, "CCSD(T)": 1.624, "ZBL": 1.563, "Kr–C": 1.45, "Molière": 1.499}, "formulas'_errors_in_%_of_r²SCAN's_distance": {"ZBL": -3.5, "Kr–C": -10.4, "Molière": -7.4}, "of_the_methods_but_Hartree–Fock": {"spread_in_%_of_r²SCAN's_distance": 1.8, "against_ZBL": "all stop the atoms farther apart"}}, {"energy_eV": 100, "distance_Å": {"r²SCAN": 1.278, "LDA": 1.267, "PBE0": 1.277, "ωB97M-V": 1.28, "Hartree–Fock": 1.293, "MP2": 1.277, "CCSD(T)": 1.282, "ZBL": 1.223, "Kr–C": 1.164, "Molière": 1.225}, "formulas'_errors_in_%_of_r²SCAN's_distance": {"ZBL": -4.3, "Kr–C": -9.0, "Molière": -4.1}, "of_the_methods_but_Hartree–Fock": {"spread_in_%_of_r²SCAN's_distance": 1.2, "against_ZBL": "all stop the atoms farther apart"}}, {"energy_eV": 300, "distance_Å": {"r²SCAN": 0.977, "LDA": 0.973, "PBE0": 0.977, "ωB97M-V": 0.978, "Hartree–Fock": 0.984, "MP2": 0.978, "CCSD(T)": 0.98, "ZBL": 0.954, "Kr–C": 0.918, "Molière": 0.985}, "formulas'_errors_in_%_of_r²SCAN's_distance": {"ZBL": -2.4, "Kr–C": -6.1, "Molière": 0.8}, "of_the_methods_but_Hartree–Fock": {"spread_in_%_of_r²SCAN's_distance": 0.7, "against_ZBL": "all stop the atoms farther apart"}}, {"energy_eV": 1000, "distance_Å": {"r²SCAN": 0.708, "LDA": 0.707, "PBE0": 0.708, "ωB97M-V": 0.709, "Hartree–Fock": 0.711, "MP2": 0.709, "CCSD(T)": 0.709, "ZBL": 0.699, "Kr–C": 0.676, "Molière": 0.736}, "formulas'_errors_in_%_of_r²SCAN's_distance": {"ZBL": -1.4, "Kr–C": -4.6, "Molière": 3.9}, "of_the_methods_but_Hartree–Fock": {"spread_in_%_of_r²SCAN's_distance": 0.4, "against_ZBL": "all stop the atoms farther apart"}}, {"energy_eV": 3000, "distance_Å": {"r²SCAN": 0.504, "LDA": 0.503, "PBE0": 0.504, "ωB97M-V": 0.504, "Hartree–Fock": 0.505, "MP2": 0.505, "CCSD(T)": 0.505, "ZBL": 0.502, "Kr–C": 0.4882, "Molière": 0.528}, "formulas'_errors_in_%_of_r²SCAN's_distance": {"ZBL": -0.4, "Kr–C": -3.2, "Molière": 4.7}, "of_the_methods_but_Hartree–Fock": {"spread_in_%_of_r²SCAN's_distance": 0.3, "against_ZBL": "all stop the atoms farther apart"}}]}, "momentum_transfer_cross_section": {"about": "The classical scattering integral of 1 − cos θ over the impact area, at that energy in the centre-of-mass frame, by our own quadrature. A calculated curve counts only where it's positive, so the pair's attraction is left out. The nuclear stopping is the energy that the moving atom loses to one at rest, integrated over the impact area, and so is that area times half its loss in a head-on collision. It's for the elements' mean masses, and leaves out electronic stopping.", "values": [{"energy_eV": 100, "area_Å²": {"r²SCAN": 5.98, "LDA": 5.87, "PBE0": 5.96, "ωB97M-V": 5.99, "Hartree–Fock": 6.14, "MP2": 5.96, "CCSD(T)": 6.01, "ZBL": 5.44, "Kr–C": 4.86, "Molière": 5.32}, "formulas'_errors_in_%_of_r²SCAN's_area": {"ZBL": -9.1, "Kr–C": -18.7, "Molière": -11.0}, "nuclear_stopping": {"Zr on Xe": {"energy_in_the_laboratory_eV": 169, "eV_Å²": {"r²SCAN": 490.0, "ZBL": 446.0}}, "Xe on Zr": {"energy_in_the_laboratory_eV": 244, "eV_Å²": {"r²SCAN": 706.0, "ZBL": 642.0}}}}, {"energy_eV": 300, "area_Å²": {"r²SCAN": 3.63, "LDA": 3.59, "PBE0": 3.63, "ωB97M-V": 3.64, "Hartree–Fock": 3.7, "MP2": 3.64, "CCSD(T)": 3.65, "ZBL": 3.38, "Kr–C": 3.11, "Molière": 3.53}, "formulas'_errors_in_%_of_r²SCAN's_area": {"ZBL": -7.1, "Kr–C": -14.3, "Molière": -2.8}, "nuclear_stopping": {"Zr on Xe": {"energy_in_the_laboratory_eV": 508, "eV_Å²": {"r²SCAN": 894.0, "ZBL": 830.0}}, "Xe on Zr": {"energy_in_the_laboratory_eV": 732, "eV_Å²": {"r²SCAN": 1290.0, "ZBL": 1200.0}}}}, {"energy_eV": 1000, "area_Å²": {"r²SCAN": 1.93, "LDA": 1.92, "PBE0": 1.93, "ωB97M-V": 1.93, "Hartree–Fock": 1.94, "MP2": 1.93, "CCSD(T)": 1.93, "ZBL": 1.87, "Kr–C": 1.75, "Molière": 2.06}, "formulas'_errors_in_%_of_r²SCAN's_area": {"ZBL": -3.0, "Kr–C": -9.2, "Molière": 6.8}, "nuclear_stopping": {"Zr on Xe": {"energy_in_the_laboratory_eV": 1695, "eV_Å²": {"r²SCAN": 1580.0, "ZBL": 1530.0}}, "Xe on Zr": {"energy_in_the_laboratory_eV": 2439, "eV_Å²": {"r²SCAN": 2280.0, "ZBL": 2210.0}}}}, {"energy_eV": 3000, "area_Å²": {"r²SCAN": 1.03, "LDA": 1.03, "PBE0": 1.03, "ωB97M-V": 1.03, "Hartree–Fock": 1.04, "MP2": 1.03, "CCSD(T)": 1.03, "ZBL": 1.01, "Kr–C": 0.949, "Molière": 1.12}, "formulas'_errors_in_%_of_r²SCAN's_area": {"ZBL": -2.4, "Kr–C": -7.9, "Molière": 9.0}, "nuclear_stopping": {"Zr on Xe": {"energy_in_the_laboratory_eV": 5084, "eV_Å²": {"r²SCAN": 2540.0, "ZBL": 2480.0}}, "Xe on Zr": {"energy_in_the_laboratory_eV": 7318, "eV_Å²": {"r²SCAN": 3650.0, "ZBL": 3560.0}}}}]}, "electronic_states": {"about": "In r²SCAN. The screening is the energy as a share of the bare nuclei's repulsion. The spin is the excess of electrons with one spin over those with the other, or 2S. Where S² is well over S(S + 1), the determinant mixes several spin states, and its spin needn't be the true ground state's. Other methods' spins are given where their lowest configuration's differs. A dipole is positive if the second atom's end is. The next configuration's energy is over the lowest's, and is given only where one that was run lies within 1 eV. It has to differ in its numbers of σ, π, δ or φ electrons, or of doubly filled orbitals.", "values": [{"distance_Å": 0.35, "screening": 0.0943, "electrons": "36 σ, 38 π, 16 δ, 4 φ", "spin": 2, "S²": 2.01, "highest_filled_level_eV": -4.82, "dipole_D": -1.07, "starts_tried": 9}, {"distance_Å": 0.4, "screening": 0.074, "electrons": "36 σ, 38 π, 16 δ, 4 φ", "spin": 2, "S²": 2.01, "highest_filled_level_eV": -4.38, "dipole_D": -2.44, "starts_tried": 12}, {"distance_Å": 0.45, "screening": 0.0597, "electrons": "36 σ, 38 π, 16 δ, 4 φ", "spin": 2, "S²": 2.02, "highest_filled_level_eV": -4.43, "dipole_D": -3.2, "starts_tried": 21}, {"distance_Å": 0.5, "screening": 0.0494, "electrons": "36 σ, 38 π, 17 δ, 3 φ", "spin": 6, "S²": 12.01, "highest_filled_level_eV": -3.92, "dipole_D": -3.29, "next_configuration_eV": 0.75, "starts_tried": 23}, {"distance_Å": 0.6, "screening": 0.0343, "electrons": "36 σ, 40 π, 18 δ", "spin": 0, "S²": 1.03, "highest_filled_level_eV": -2.94, "dipole_D": -3.23, "spin_in_other_methods": {"LDA": 2, "PBE0": 2, "ωB97M-V": 2, "Hartree–Fock": 2, "MP2": 2, "CCSD(T)": 2}, "next_configuration_eV": 0.53, "starts_tried": 20}, {"distance_Å": 0.7, "screening": 0.0235, "electrons": "38 σ, 40 π, 16 δ", "spin": 0, "S²": 0.0, "highest_filled_level_eV": -3.52, "dipole_D": 2.21, "next_configuration_eV": 0.89, "starts_tried": 16}, {"distance_Å": 0.8, "screening": 0.0163, "electrons": "38 σ, 40 π, 16 δ", "spin": 0, "S²": 0.0, "highest_filled_level_eV": -3.52, "dipole_D": 2.11, "starts_tried": 14}, {"distance_Å": 0.9, "screening": 0.0118, "electrons": "38 σ, 40 π, 16 δ", "spin": 0, "S²": 0.0, "highest_filled_level_eV": -3.5, "dipole_D": 3.08, "next_configuration_eV": 0.15, "starts_tried": 14}, {"distance_Å": 1.0, "screening": 0.00884, "electrons": "37 σ, 41 π, 16 δ", "spin": 2, "S²": 2.01, "highest_filled_level_eV": -3.3, "dipole_D": 2.77, "spin_in_other_methods": {"MP2": 0, "CCSD(T)": 0}, "next_configuration_eV": 0.62, "starts_tried": 13}, {"distance_Å": 1.1, "screening": 0.00669, "electrons": "37 σ, 41 π, 16 δ", "spin": 2, "S²": 2.01, "highest_filled_level_eV": -3.4, "dipole_D": 2.39, "spin_in_other_methods": {"LDA": 0, "MP2": 0, "CCSD(T)": 0}, "next_configuration_eV": 0.36, "starts_tried": 20}, {"distance_Å": 1.2, "screening": 0.00508, "electrons": "38 σ, 40 π, 16 δ", "spin": 0, "S²": 0.0, "highest_filled_level_eV": -3.7, "dipole_D": 1.68, "spin_in_other_methods": {"Hartree–Fock": 4}, "next_configuration_eV": 0.25, "starts_tried": 22}, {"distance_Å": 1.3, "screening": 0.00388, "electrons": "39 σ, 40 π, 15 δ", "spin": 2, "S²": 2.01, "highest_filled_level_eV": -3.57, "dipole_D": 1.08, "spin_in_other_methods": {"LDA": 0, "ωB97M-V": 0, "Hartree–Fock": 6, "MP2": 0, "CCSD(T)": 0}, "next_configuration_eV": 0.15, "starts_tried": 23}, {"distance_Å": 1.4, "screening": 0.00294, "electrons": "39 σ, 41 π, 14 δ", "spin": 4, "S²": 6.02, "highest_filled_level_eV": -3.55, "dipole_D": 0.14, "spin_in_other_methods": {"LDA": 2, "Hartree–Fock": 6, "MP2": 2, "CCSD(T)": 2}, "next_configuration_eV": 0.14, "starts_tried": 30}, {"distance_Å": 1.5, "screening": 0.0022, "electrons": "40 σ, 40 π, 14 δ", "spin": 0, "S²": 1.01, "highest_filled_level_eV": -3.77, "dipole_D": -0.47, "spin_in_other_methods": {"LDA": 2, "PBE0": 2, "ωB97M-V": 2, "Hartree–Fock": 4, "MP2": 2, "CCSD(T)": 2}, "next_configuration_eV": 0.32, "starts_tried": 22}, {"distance_Å": 1.6, "screening": 0.00165, "electrons": "40 σ, 40 π, 14 δ", "spin": 0, "S²": 1.01, "highest_filled_level_eV": -3.29, "dipole_D": -0.43, "spin_in_other_methods": {"LDA": 2, "PBE0": 2, "ωB97M-V": 2, "Hartree–Fock": 4, "MP2": 2, "CCSD(T)": 2}, "next_configuration_eV": 0.33, "starts_tried": 20}, {"distance_Å": 1.8, "screening": 0.000923, "electrons": "40 σ, 41 π, 13 δ", "spin": 2, "S²": 2.44, "highest_filled_level_eV": -3.08, "dipole_D": 0.19, "next_configuration_eV": 0.08, "starts_tried": 25}, {"distance_Å": 2.0, "screening": 0.000502, "electrons": "40 σ, 41 π, 13 δ", "spin": 2, "S²": 2.44, "highest_filled_level_eV": -3.17, "dipole_D": 0.76, "spin_in_other_methods": {"Hartree–Fock": 4}, "next_configuration_eV": 0.11, "starts_tried": 30}, {"distance_Å": 2.2, "screening": 0.00026, "electrons": "39 σ, 42 π, 13 δ", "spin": 4, "S²": 6.01, "highest_filled_level_eV": -2.87, "dipole_D": 0.99, "spin_in_other_methods": {"LDA": 2, "ωB97M-V": 2, "MP2": 2, "CCSD(T)": 2}, "next_configuration_eV": 0.12, "starts_tried": 28}, {"distance_Å": 2.4, "screening": 0.000123, "electrons": "39 σ, 42 π, 13 δ", "spin": 4, "S²": 6.01, "highest_filled_level_eV": -2.9, "dipole_D": 1.43, "spin_in_other_methods": {"LDA": 2, "ωB97M-V": 2, "MP2": 2, "CCSD(T)": 2}, "next_configuration_eV": 0.28, "starts_tried": 21}, {"distance_Å": 2.6, "screening": 5.15e-05, "electrons": "39 σ, 42 π, 13 δ", "spin": 4, "S²": 6.01, "highest_filled_level_eV": -2.95, "dipole_D": 1.71, "spin_in_other_methods": {"ωB97M-V": 2, "MP2": 2, "CCSD(T)": 2}, "next_configuration_eV": 0.29, "starts_tried": 20}, {"distance_Å": 2.8, "screening": 1.6e-05, "electrons": "39 σ, 42 π, 13 δ", "spin": 4, "S²": 6.0, "highest_filled_level_eV": -3.0, "dipole_D": 1.79, "spin_in_other_methods": {"ωB97M-V": 2, "MP2": 2, "CCSD(T)": 2}, "next_configuration_eV": 0.26, "starts_tried": 22}, {"distance_Å": 3.0, "screening": -1.87e-07, "electrons": "39 σ, 42 π, 13 δ", "spin": 4, "S²": 6.0, "highest_filled_level_eV": -3.05, "dipole_D": 1.69, "spin_in_other_methods": {"ωB97M-V": 2, "MP2": 2, "CCSD(T)": 2}, "next_configuration_eV": 0.21, "starts_tried": 22}, {"distance_Å": 3.25, "screening": -7.57e-06, "electrons": "39 σ, 42 π, 13 δ", "spin": 4, "S²": 6.0, "highest_filled_level_eV": -3.09, "dipole_D": 1.4, "spin_in_other_methods": {"ωB97M-V": 2, "MP2": 2, "CCSD(T)": 2}, "next_configuration_eV": 0.15, "starts_tried": 22}]}, "convergence_with_the_basis": [{"distance_Å": 0.5, "r²SCAN_eV": {"double_zeta": 3107.0, "triple_zeta": 3075.1, "quadruple_zeta": 3061.1}, "triple_over_quadruple_in_%": 0.5}, {"distance_Å": 1.0, "r²SCAN_eV": {"double_zeta": 277.7, "triple_zeta": 275.0, "quadruple_zeta": 273.4}, "triple_over_quadruple_in_%": 0.6}, {"distance_Å": 1.6, "r²SCAN_eV": {"double_zeta": 32.37, "triple_zeta": 32.05, "quadruple_zeta": 31.82}, "triple_over_quadruple_in_%": 0.7}, {"distance_Å": 2.2, "r²SCAN_eV": {"double_zeta": 3.676, "triple_zeta": 3.675, "quadruple_zeta": 3.653}, "triple_over_quadruple_in_%": 0.6}], "against_VASP": {"about": "How close VASP's PAW files can come. These are other runs than those above: r²SCAN without spin and with Fermi smearing of 0.3 eV, for the pair and its atoms, so that both codes treat spin and occupations alike. The values are free energies. VASP had its PBE-made files, a cubic box of 11 Å and the stated cutoff. Its error is against PySCF with all electrons, and includes those of its frozen cores, its overlapping spheres, its cutoff and its box, and that of PySCF's basis. The box's reached 3.5% in tests with Cs, at 3 eV. VASP's error is given as a percentage only where the all-electron repulsion is over 3 eV. A null is a run that didn't converge or finish, as VASP's may not where its spheres overlap far.", "values": [{"distance_Å": 1.0, "all_electrons_eV": 274.1, "VASP_eV": {"Zr_sv and Xe at 400 eV": 262.3, "Zr_sv_GW and Xe_sv_GW at 900 eV": 290.4}, "error_in_%": {"Zr_sv and Xe at 400 eV": -4.3, "Zr_sv_GW and Xe_sv_GW at 900 eV": 5.9}}, {"distance_Å": 1.1, "all_electrons_eV": 188.3, "VASP_eV": {"Zr_sv and Xe at 400 eV": 195.5, "Zr_sv_GW and Xe_sv_GW at 900 eV": 193.8}, "error_in_%": {"Zr_sv and Xe at 400 eV": 3.8, "Zr_sv_GW and Xe_sv_GW at 900 eV": 2.9}}, {"distance_Å": 1.2, "all_electrons_eV": 130.6, "VASP_eV": {"Zr_sv and Xe at 400 eV": 141.4, "Zr_sv_GW and Xe_sv_GW at 900 eV": 132.9}, "error_in_%": {"Zr_sv and Xe at 400 eV": 8.2, "Zr_sv_GW and Xe_sv_GW at 900 eV": 1.7}}, {"distance_Å": 1.3, "all_electrons_eV": 91.76, "VASP_eV": {"Zr_sv and Xe at 400 eV": 101.9, "Zr_sv_GW and Xe_sv_GW at 900 eV": 93.01}, "error_in_%": {"Zr_sv and Xe at 400 eV": 11.0, "Zr_sv_GW and Xe_sv_GW at 900 eV": 1.4}}, {"distance_Å": 1.4, "all_electrons_eV": 64.71, "VASP_eV": {"Zr_sv and Xe at 400 eV": 72.55, "Zr_sv_GW and Xe_sv_GW at 900 eV": 65.34}, "error_in_%": {"Zr_sv and Xe at 400 eV": 12.1, "Zr_sv_GW and Xe_sv_GW at 900 eV": 1.0}}, {"distance_Å": 1.5, "all_electrons_eV": 45.11, "VASP_eV": {"Zr_sv and Xe at 400 eV": 50.77, "Zr_sv_GW and Xe_sv_GW at 900 eV": 45.31}, "error_in_%": {"Zr_sv and Xe at 400 eV": 12.5, "Zr_sv_GW and Xe_sv_GW at 900 eV": 0.4}}, {"distance_Å": 1.6, "all_electrons_eV": 31.41, "VASP_eV": {"Zr_sv and Xe at 400 eV": 35.28, "Zr_sv_GW and Xe_sv_GW at 900 eV": 31.39}, "error_in_%": {"Zr_sv and Xe at 400 eV": 12.3, "Zr_sv_GW and Xe_sv_GW at 900 eV": -0.1}}, {"distance_Å": 1.8, "all_electrons_eV": 15.16, "VASP_eV": {"Zr_sv and Xe at 400 eV": 16.76, "Zr_sv_GW and Xe_sv_GW at 900 eV": 15.07}, "error_in_%": {"Zr_sv and Xe at 400 eV": 10.5, "Zr_sv_GW and Xe_sv_GW at 900 eV": -0.6}}, {"distance_Å": 2.0, "all_electrons_eV": 7.135, "VASP_eV": {"Zr_sv and Xe at 400 eV": 7.795, "Zr_sv_GW and Xe_sv_GW at 900 eV": 7.07}, "error_in_%": {"Zr_sv and Xe at 400 eV": 9.3, "Zr_sv_GW and Xe_sv_GW at 900 eV": -0.9}}, {"distance_Å": 2.2, "all_electrons_eV": 3.218, "VASP_eV": {"Zr_sv and Xe at 400 eV": 3.518, "Zr_sv_GW and Xe_sv_GW at 900 eV": 3.18}, "error_in_%": {"Zr_sv and Xe at 400 eV": 9.3, "Zr_sv_GW and Xe_sv_GW at 900 eV": -1.2}}, {"distance_Å": 2.4, "all_electrons_eV": 1.375, "VASP_eV": {"Zr_sv and Xe at 400 eV": 1.516, "Zr_sv_GW and Xe_sv_GW at 900 eV": 1.349}}]}, "run_times": ["a free atom's levels in PySCF, in r²SCAN and then Hartree–Fock, to choose its frozen core, 2 runs (1 atoms): 4 to 7 s each on 16 vCPUs (AMD EPYC).", "all-electron runs of a free atom in PySCF: a search of its configurations in r²SCAN, and then LDA, PBE0, ωB97M-V, Hartree–Fock, MP2 and CCSD(T), 2 runs (1 atoms): 33 to 171 s each on 16 vCPUs (AMD EPYC, Intel Xeon).", "all-electron runs of the pair at each distance in PySCF: a search of its configurations in r²SCAN, and then LDA, PBE0, ωB97M-V, Hartree–Fock, MP2 and CCSD(T) (2 atoms): 7,816 s on 32 vCPUs (AMD EPYC).", "a search of the pair's configurations, in all-electron Hartree–Fock in PySCF (2 atoms): 5,715 s on 16 vCPUs (AMD EPYC).", "all-electron runs of a free atom in PySCF, from each high-spin filling of its s and d orbitals: r²SCAN, LDA, PBE0, ωB97M-V, Hartree–Fock, MP2 and CCSD(T) (1 atoms): 260 s on 16 vCPUs (AMD EPYC).", "all-electron r²SCAN single points without spin in PySCF, of the pair and its atoms (2 atoms): 183 s on 16 vCPUs (AMD EPYC)."]}